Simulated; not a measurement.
{"formula": "Cu6Zn5Si", "space_group": "Cmmm", "property": "relaxed structure and formation energy", "method": {"name": "r²SCAN", "program": "dft", "known_error": "On alloys and other crystals with few anions or none in our tests, it missed measured formation enthalpies by 0.05 eV per atom and volumes by 1.5% on average. Its competing phases and elements may have used any of our builds. Put on one zero, their energies agreed within 0.13 meV per atom in nine of ten, but about one magnetic run in fifty ended in another state."}, "notes": ["A learned potential took the relaxation's first steps, and DFT finished it. No distortion of lower symmetry was looked for, except any that an order of spins or orbitals brings, so the crystal may be unstable against one.", "The hull is built from a list of measured and predicted phases of these elements, in the same method. Most of those were relaxed by a learned potential and then loosely by DFT, which in a few left the potential's cell as it was.", "In our tests the cohesive energies of 22 transition metals missed by 0.4 eV per atom on average, and a compound carries its elements' errors in proportion.", "The states at the Fermi level are averaged over about 0.1 eV.", "A label such as Cu1 counts that element's sites, in the structure's order.", "The formation energy is relative to fcc Cu, hcp Zn and diamond Si.", "Our list of phases has no other structure of this formula, so none was compared."], "structure": {"cell": {"a": 4.048, "b": 12.201, "c": 6.009}, "sites": [["Cu", "4k", 0, 0, 0.2621], ["Cu", "8n", 0, 0.3386, 0.2521], ["Zn", "2b", 0.5, 0, 0], ["Zn", "4i", 0, 0.168, 0], ["Zn", "4j", 0, 0.1721, 0.5], ["Si", "2c", 0.5, 0, 0.5]], "relaxed_in": "r²SCAN", "before_relaxation": {"source": "a calculated one from the Alexandria database", "space_group": "Cmmm", "cell": {"a": 4.216, "b": 12.682, "c": 5.809}, "sites": [["Cu", "4k", 0, 0, 0.2639], ["Cu", "8n", 0, 0.3402, 0.253], ["Zn", "2b", 0.5, 0, 0], ["Zn", "4i", 0, 0.169, 0], ["Zn", "4j", 0, 0.1744, 0.5], ["Si", "2c", 0.5, 0, 0.5]]}}, "values": {"formation_energy_eV_per_atom": -0.075, "energy_above_hull_meV_per_atom": 35, "cohesive_energy_eV_per_atom": 3.02, "band_gap_eV": 0.0, "states_at_fermi_level_per_eV_per_atom": 0.2, "unenhanced_sommerfeld_coefficient_mJ_per_K2_per_mol_of_atoms": 0.47, "density_g_per_cm3": 8.24, "volume_Å3_per_atom": 12.37, "magnetic_order": "none", "dimensions_of_bonding": 3, "is_polar": false, "nearest_neighbours_Å": {"Cu–Si": 2.47, "Cu–Zn": 2.48}, "neighbours": {"Cu1": "2 Si at 2.48 Å, 6 Zn (2 at 2.54, 2 at 2.56 and 2 at 2.59 Å) and 5 Cu (4 at 2.82 and 1 at 2.86 Å)", "Cu2": "1 Si at 2.47 Å, 7 Zn at 2.48 to 2.57 Å and 6 Cu at 2.82 to 3.03 Å", "Zn1": "8 Cu (4 at 2.48 and 4 at 2.56 Å) and 4 Zn at 2.88 Å", "Zn2": "8 Cu (4 at 2.53, 2 at 2.57 and 2 at 2.59 Å) and 4 Zn (2 at 2.85 and 2 at 2.88 Å)", "Zn3": "8 Cu (6 at 2.52 and 2 at 2.54 Å), 2 Zn at 2.78 Å and 2 Si at 2.92 Å", "Si": "8 Cu (4 at 2.47 and 4 at 2.48 Å) and 4 Zn at 2.92 Å"}, "lowest_mixture_of_other_formulas": [{"formula": "Cu5Zn8", "space_group": "I-43m", "share_of_atoms": 0.677, "formation_energy_eV_per_atom": -0.126, "structure_is_from": "the Materials Project"}, {"formula": "Cu4Si", "space_group": "P2_13", "share_of_atoms": 0.299, "formation_energy_eV_per_atom": -0.081, "structure_is_from": "our own calculations"}, {"formula": "Si", "share_of_atoms": 0.023}], "energy_above_that_mixture_meV_per_atom": 35}, "notes_on_the_results": {"notes": ["No lower state came from starting with parallel spins."]}, "run_times": {"relaxation_and_ground_state": ["The learned potential PET-MAD, first guess at the structure, which DFT may not use (12 atoms): 11 s on 4 vCPUs (AMD EPYC).", "r²SCAN single point, 5 runs (12 atoms): from 15 s (72 k-points, spin-polarised) to 49 s (576 k-points) on 4 vCPUs (Intel Xeon), summing to 2.3 min.", "r²SCAN relaxation (12 atoms, 270 k-points, 5 steps): 16 s on 16 vCPUs (Intel Xeon).", "r²SCAN single point with band energies (12 atoms, 320 k-points, bands at 244 k-points): 35 s on 16 vCPUs (Intel Xeon).", "Together these used 23 vCPU-minutes."]}}